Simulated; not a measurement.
{"series": "Grain boundaries in Al (fcc): symmetric tilt about [11-2]", "what_changes": "the tilt angle, which is 0° on (1-10)", "about": "These values are gathered from the members' own records, and the series may have further members that aren't given here. A pair of members is compared in the methods that have both. The methods disagree on it if two put it in opposite orders, each by more than any stated margin, and it's otherwise too close to tell if one is within that margin. Signs are counted likewise. A percentage is null where the mean size is within the margin. Agreement between methods doesn't show that they're right.", "quantities": [{"quantity": "the boundary's energy, in J/m²", "methods_and_checks": ["DFT at 0 K in the DFT code, on the lowest form that a search with potentials found, but for any that was set aside. r²SCAN relaxed it, and PBEsol and RPBE are single points, scaled to their own bulk volumes. The parted faces keep the boundary's repeat, with no larger reconstruction, and may keep part of the boundary. This sort missed its lab check, of clean boundaries in metals. The median of three of our higher-energy boundaries stood for a polycrystal. The energies were measured hot, and ours are at 0 K. Works of separation are unchecked."], "members": [{"member": "23.1°, Σ75 (7-51)[11-2] symmetric tilt boundary", "r²SCAN": 0.56, "PBEsol": 0.456, "RPBE": 0.412}, {"member": "27.5°, Σ53 (6-41)[11-2] symmetric tilt boundary", "r²SCAN": 0.615, "PBEsol": 0.506, "RPBE": 0.455}, {"member": "38.6°, Σ55 (9-52)[11-2] symmetric tilt boundary", "r²SCAN": 0.653, "PBEsol": 0.541, "RPBE": 0.48}, {"member": "44.4°, Σ21 (4-21)[11-2] symmetric tilt boundary", "r²SCAN": 0.615, "PBEsol": 0.514, "RPBE": 0.456}, {"member": "52.2°, Σ31 (7-32)[11-2] symmetric tilt boundary", "r²SCAN": 0.572, "PBEsol": 0.477, "RPBE": 0.424}, {"member": "63.0°, Σ11 (113)[1-10] symmetric tilt boundary", "r²SCAN": 0.238, "PBEsol": 0.192, "RPBE": 0.169}, {"member": "72.6°, Σ77 (8-23)[11-2] symmetric tilt boundary", "r²SCAN": 0.577, "PBEsol": 0.485, "RPBE": 0.431}, {"member": "78.5°, Σ15 (5-12)[11-2] symmetric tilt boundary", "r²SCAN": 0.623, "PBEsol": 0.528, "RPBE": 0.466}, {"member": "85.1°, Σ59 (7-13)[11-2] symmetric tilt boundary", "r²SCAN": 0.649, "PBEsol": 0.556, "RPBE": 0.488}, {"member": "88.8°, Σ49 (9-14)[11-2] symmetric tilt boundary", "r²SCAN": 0.703, "PBEsol": 0.605, "RPBE": 0.532}, {"member": "101.5°, Σ5 (210)[001] symmetric tilt boundary", "r²SCAN": 0.65, "PBEsol": 0.57, "RPBE": 0.497}, {"member": "117.0°, Σ33 (714)[11-2] symmetric tilt boundary", "r²SCAN": 0.672, "PBEsol": 0.565, "RPBE": 0.501}, {"member": "122.9°, Σ35 (513)[11-2] symmetric tilt boundary", "r²SCAN": 0.581, "PBEsol": 0.481, "RPBE": 0.429}, {"member": "127.8°, Σ93 (825)[11-2] symmetric tilt boundary", "r²SCAN": 0.63, "PBEsol": 0.525, "RPBE": 0.465}, {"member": "135.6°, Σ7 (321)[-111] symmetric tilt boundary", "r²SCAN": 0.642, "PBEsol": 0.542, "RPBE": 0.476}, {"member": "143.8°, Σ83 (735)[11-2] symmetric tilt boundary", "r²SCAN": 0.665, "PBEsol": 0.578, "RPBE": 0.507}, {"member": "149.6°, Σ29 (423)[11-2] symmetric tilt boundary", "r²SCAN": 0.658, "PBEsol": 0.575, "RPBE": 0.504}, {"member": "156.9°, Σ25 (534)[11-2] symmetric tilt boundary", "r²SCAN": 0.608, "PBEsol": 0.525, "RPBE": 0.463}, {"member": "161.4°, Σ77 (645)[11-2] symmetric tilt boundary", "r²SCAN": 0.581, "PBEsol": 0.495, "RPBE": 0.438}, {"member": "164.5°, Σ55 (756)[11-2] symmetric tilt boundary", "r²SCAN": 0.548, "PBEsol": 0.466, "RPBE": 0.414}, {"member": "180.0°, Σ3 (111)[1-10] symmetric tilt boundary", "r²SCAN": 0.067, "PBEsol": 0.056, "RPBE": 0.054}], "agreement": {"margin": 0.02, "all methods": {"on_each_member's_sign": {"agree": 21, "disagree": 0}, "on_each_pair's_order": {"agree": 157, "disagree": 0, "too_close_to_tell": 53}}, "PBEsol against r²SCAN": {"on_each_member's_sign": {"agree": 21, "disagree": 0}, "on_each_pair's_order": {"agree": 159, "disagree": 0, "too_close_to_tell": 51}, "mean_difference": -0.089, "mean_absolute_difference_as_percent_of_the_mean_size": 15.4, "mean_absolute_difference_in_changes_between_members_as_percent_of_their_mean_size": 17.2}, "RPBE against r²SCAN": {"on_each_member's_sign": {"agree": 21, "disagree": 0}, "on_each_pair's_order": {"agree": 157, "disagree": 0, "too_close_to_tell": 53}, "mean_difference": -0.145, "mean_absolute_difference_as_percent_of_the_mean_size": 25.2, "mean_absolute_difference_in_changes_between_members_as_percent_of_their_mean_size": 24.7}}}, {"quantity": "the work of separation, in J/m²", "methods_and_checks": ["DFT at 0 K in the DFT code, on the lowest form that a search with potentials found, but for any that was set aside. r²SCAN relaxed it, and PBEsol and RPBE are single points, scaled to their own bulk volumes. The parted faces keep the boundary's repeat, with no larger reconstruction, and may keep part of the boundary. This sort missed its lab check, of clean boundaries in metals. The median of three of our higher-energy boundaries stood for a polycrystal. The energies were measured hot, and ours are at 0 K. Works of separation are unchecked."], "members": [{"member": "23.1°, Σ75 (7-51)[11-2] symmetric tilt boundary", "r²SCAN": 1.74, "PBEsol": 1.93, "RPBE": 1.46}, {"member": "27.5°, Σ53 (6-41)[11-2] symmetric tilt boundary", "r²SCAN": 1.65, "PBEsol": 1.84, "RPBE": 1.38}, {"member": "38.6°, Σ55 (9-52)[11-2] symmetric tilt boundary", "r²SCAN": 1.62, "PBEsol": 1.8, "RPBE": 1.35}, {"member": "44.4°, Σ21 (4-21)[11-2] symmetric tilt boundary", "r²SCAN": 1.66, "PBEsol": 1.82, "RPBE": 1.37}, {"member": "52.2°, Σ31 (7-32)[11-2] symmetric tilt boundary", "r²SCAN": 1.67, "PBEsol": 1.83, "RPBE": 1.37}, {"member": "63.0°, Σ11 (113)[1-10] symmetric tilt boundary", "r²SCAN": 1.95, "PBEsol": 2.06, "RPBE": 1.59}, {"member": "72.6°, Σ77 (8-23)[11-2] symmetric tilt boundary", "r²SCAN": 1.68, "PBEsol": 1.83, "RPBE": 1.38}, {"member": "78.5°, Σ15 (5-12)[11-2] symmetric tilt boundary", "r²SCAN": 1.64, "PBEsol": 1.8, "RPBE": 1.35}, {"member": "85.1°, Σ59 (7-13)[11-2] symmetric tilt boundary", "r²SCAN": 1.67, "PBEsol": 1.82, "RPBE": 1.38}, {"member": "88.8°, Σ49 (9-14)[11-2] symmetric tilt boundary", "r²SCAN": 1.6, "PBEsol": 1.77, "RPBE": 1.32}, {"member": "101.5°, Σ5 (210)[001] symmetric tilt boundary", "r²SCAN": 1.67, "PBEsol": 1.81, "RPBE": 1.36}, {"member": "117.0°, Σ33 (714)[11-2] symmetric tilt boundary", "r²SCAN": 1.62, "PBEsol": 1.8, "RPBE": 1.35}, {"member": "122.9°, Σ35 (513)[11-2] symmetric tilt boundary", "r²SCAN": 1.68, "PBEsol": 1.85, "RPBE": 1.39}, {"member": "127.8°, Σ93 (825)[11-2] symmetric tilt boundary", "r²SCAN": 1.62, "PBEsol": 1.81, "RPBE": 1.36}, {"member": "135.6°, Σ7 (321)[-111] symmetric tilt boundary", "r²SCAN": 1.57, "PBEsol": 1.75, "RPBE": 1.3}, {"member": "143.8°, Σ83 (735)[11-2] symmetric tilt boundary", "r²SCAN": 1.51, "PBEsol": 1.68, "RPBE": 1.25}, {"member": "149.6°, Σ29 (423)[11-2] symmetric tilt boundary", "r²SCAN": 1.51, "PBEsol": 1.66, "RPBE": 1.23}, {"member": "156.9°, Σ25 (534)[11-2] symmetric tilt boundary", "r²SCAN": 1.47, "PBEsol": 1.63, "RPBE": 1.21}, {"member": "161.4°, Σ77 (645)[11-2] symmetric tilt boundary", "r²SCAN": 1.46, "PBEsol": 1.62, "RPBE": 1.2}, {"member": "164.5°, Σ55 (756)[11-2] symmetric tilt boundary", "r²SCAN": 1.46, "PBEsol": 1.62, "RPBE": 1.2}, {"member": "180.0°, Σ3 (111)[1-10] symmetric tilt boundary", "r²SCAN": 1.82, "PBEsol": 1.91, "RPBE": 1.47}], "agreement": {"margin": 0.04, "all methods": {"on_each_member's_sign": {"agree": 21, "disagree": 0}, "on_each_pair's_order": {"agree": 140, "disagree": 0, "too_close_to_tell": 70}}, "PBEsol against r²SCAN": {"on_each_member's_sign": {"agree": 21, "disagree": 0}, "on_each_pair's_order": {"agree": 142, "disagree": 0, "too_close_to_tell": 68}, "mean_difference": 0.16, "mean_absolute_difference_as_percent_of_the_mean_size": 9.8, "mean_absolute_difference_in_changes_between_members_as_percent_of_their_mean_size": 20.3}, "RPBE against r²SCAN": {"on_each_member's_sign": {"agree": 21, "disagree": 0}, "on_each_pair's_order": {"agree": 140, "disagree": 0, "too_close_to_tell": 70}, "mean_difference": -0.286, "mean_absolute_difference_as_percent_of_the_mean_size": 17.5, "mean_absolute_difference_in_changes_between_members_as_percent_of_their_mean_size": 22.2}}}, {"quantity": "the excess volume, in Å³/Å²", "methods_and_checks": ["DFT at 0 K in the DFT code, on the lowest form that a search with potentials found, but for any that was set aside. r²SCAN relaxed it, and PBEsol and RPBE are single points, scaled to their own bulk volumes. The parted faces keep the boundary's repeat, with no larger reconstruction, and may keep part of the boundary. This sort missed its lab check, of clean boundaries in metals. The median of three of our higher-energy boundaries stood for a polycrystal. The energies were measured hot, and ours are at 0 K. Works of separation are unchecked."], "members": [{"member": "23.1°, Σ75 (7-51)[11-2] symmetric tilt boundary", "r²SCAN": 0.31}, {"member": "27.5°, Σ53 (6-41)[11-2] symmetric tilt boundary", "r²SCAN": 0.38}, {"member": "38.6°, Σ55 (9-52)[11-2] symmetric tilt boundary", "r²SCAN": 0.38}, {"member": "44.4°, Σ21 (4-21)[11-2] symmetric tilt boundary", "r²SCAN": 0.39}, {"member": "52.2°, Σ31 (7-32)[11-2] symmetric tilt boundary", "r²SCAN": 0.3}, {"member": "63.0°, Σ11 (113)[1-10] symmetric tilt boundary", "r²SCAN": 0.19}, {"member": "72.6°, Σ77 (8-23)[11-2] symmetric tilt boundary", "r²SCAN": 0.35}, {"member": "78.5°, Σ15 (5-12)[11-2] symmetric tilt boundary", "r²SCAN": 0.48}, {"member": "85.1°, Σ59 (7-13)[11-2] symmetric tilt boundary", "r²SCAN": 0.48}, {"member": "88.8°, Σ49 (9-14)[11-2] symmetric tilt boundary", "r²SCAN": 0.48}, {"member": "101.5°, Σ5 (210)[001] symmetric tilt boundary", "r²SCAN": 0.49}, {"member": "117.0°, Σ33 (714)[11-2] symmetric tilt boundary", "r²SCAN": 0.42}, {"member": "122.9°, Σ35 (513)[11-2] symmetric tilt boundary", "r²SCAN": 0.38}, {"member": "127.8°, Σ93 (825)[11-2] symmetric tilt boundary", "r²SCAN": 0.41}, {"member": "135.6°, Σ7 (321)[-111] symmetric tilt boundary", "r²SCAN": 0.44}, {"member": "143.8°, Σ83 (735)[11-2] symmetric tilt boundary", "r²SCAN": 0.46}, {"member": "149.6°, Σ29 (423)[11-2] symmetric tilt boundary", "r²SCAN": 0.38}, {"member": "156.9°, Σ25 (534)[11-2] symmetric tilt boundary", "r²SCAN": 0.4}, {"member": "161.4°, Σ77 (645)[11-2] symmetric tilt boundary", "r²SCAN": 0.34}, {"member": "164.5°, Σ55 (756)[11-2] symmetric tilt boundary", "r²SCAN": 0.33}, {"member": "180.0°, Σ3 (111)[1-10] symmetric tilt boundary", "r²SCAN": 0.02}]}]}